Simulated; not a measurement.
{"what": "The passage of one Ti atom through graphene with a divacancy whose 4 rim atoms are replaced by N and O in turn.", "series": ["Metals through graphene with a divacancy whose 4 rim atoms are replaced by N and O in turn (the metal changes)", "Ti through openings in graphene (the opening changes)"], "method": "Plane-wave PAW DFT in our DFT code, with a smooth cutoff about 540 eV, Gaussian smearing of 0.05 eV, a dipole correction and a search for lower electronic states at each minimum and top. Structures, and every value that names no other method, are from r²SCAN+rVV10 on a shifted 2×2 k-mesh, at its own lattice constant. The values of HSE06+rVV10, rev-vdW-DF2, RPBE are single points at those structures, and not their own minima or saddles. HSE06's rVV10 has our DFT code's own fitted damping. RPBE has no dispersion. Each value under energies includes the change that r²SCAN+rVV10 gave on a shifted 4×4 k-mesh. The periodic cell is neutral, with one guest, and the sheet free-standing, with no substrate, metal film or field. Energies are static, with no zero-point or thermal terms, and with collinear spin and no spin–orbit coupling.", "search": "The learned potential PET-MAD-S 1.6 proposed the structures: it dropped the atom on up to ten spots of each face (or of one, where they're alike) and put it at 16 random places in the sheet, all within 2.5 Å of the defect's middle, and relaxed 1 way through, of which 1 had its minima relaxed in DFT. The minima and tops given here were then relaxed in r²SCAN+rVV10, with every atom free and the cell fixed, the tops by a climbing elastic band. The atom was also dropped into the widest channel in r²SCAN+rVV10 itself. The path is the lowest over all those hops, which may be joined through copies by symmetry. Hops that looked far lower than the highest weren't climbed. No path was tried on which the atom stays behind in place of one of the sheet's, so a lower route may exist.", "lab_check": "The barriers are unchecked, as we found no measured one for a metal's passage through a known opening. Against related measurements, mostly on supported sheets or bulk crystals, r²SCAN+rVV10 missed two of our marks. Taking a top under the free atom's energy plus 0.3 eV as passable, it gave 4 of 5 reported outcomes (3 of them inferred with DFT's help), but not the only one that was blocked, Au at bilayer silica. For K on graphene it gave a binding 46% (0.46 eV) stronger, and a height just over 7% lower, than those on graphite, against marks of 25% and 7%. It met our marks on 6 bond lengths in graphene's holes (1.2% off on average; 4 are EXAFS fits of N-doped carbon powders) and on adatoms' sites and magnetism (5 of 6 right, but not Co's site).", "known_errors": "The search can miss a lower path or minimum. A second one, with other random starts and twice the effort, moved 5 of 58 random cases' barriers by over 0.1 eV: one down by 0.4 eV (53%), and four up by 8 to 14%. Another learned potential led DFT to a barrier over 0.1 eV lower in 2 of 27 (by 4 to 5%), and to such a deeper minimum in 1 of 28 (by 7% of its binding). Cells about twice as large moved 10 barriers by 0.05 eV on average (1.5% of their mean, but 45% of the smallest), and their binding energies by up to 7%, though the cases that depend most on the k-mesh weren't among them. In 4 cases VASP, on the same structures, differed by up to 0.02 eV in the barrier (at most 8%) and up to 0.13 eV in the binding energy (29% of that one).", "definitions": "A minimum counts if the guest has pulled none of the sheet's atoms from its place and lies within 3.3 Å of the defect's axis, or else only where no other was found. A landing is the lowest such one that an atom dropped from that side relaxed into, which can lie within the sheet, or at which the proposed paths stopped at over 0.5 Å from the middle on that side, if the way from there has the same top. A barrier is the path's top over that landing, so it leaves out the energy to get away again afterwards. The binding energy is the free atom's and the empty sheet's, less that of the deepest minimum that counts, which needn't lie on the path. A height is over the sheet's middle plane, as that lies about the atom. The solid metal is hcp Ti.", "empty_sheet": {"cell": "C66O2N2", "unstrained_lattice_constant_A": 2.455, "faces_are_alike": true, "widest_straight_channel_radius_to_the_nuclei_A": 1.89, "buckling_A": 0.01, "cell_moment_muB": {"r²SCAN+rVV10": 0.0, "HSE06+rVV10": 0.0, "rev-vdW-DF2": 0.0, "RPBE": 0.0}, "work_function_of_the_upper_face_eV": 4.34, "about": "This is the lowest form that was found from starts near the plain cut. One whose atoms have hopped to other sites could be lower.", "largest_move_as_the_opening_relaxed_A": 0.11}, "free_atom_moment_muB": {"r²SCAN+rVV10": 4.0, "HSE06+rVV10": 2.0, "rev-vdW-DF2": 3.47, "RPBE": 3.67}, "outcome": "In r²SCAN+rVV10 the opening holds the atom 3.6 eV more tightly than the perfect sheet does, so getting away costs more than passing.", "energies": {"barrier_from_above_eV": {"r²SCAN+rVV10": 0.45, "HSE06+rVV10": 0.41, "rev-vdW-DF2": 0.37, "RPBE": 0.53}, "binding_energy_eV": {"r²SCAN+rVV10": 5.13, "HSE06+rVV10": 5.11, "rev-vdW-DF2": 5.15, "RPBE": 4.2}, "top_over_the_free_atom_eV": {"r²SCAN+rVV10": -4.68, "HSE06+rVV10": -4.7, "rev-vdW-DF2": -4.79, "RPBE": -3.67}, "deepest_minimum_over_the_solid_metal_eV": {"r²SCAN+rVV10": -0.25}, "top_over_the_solid_metal_eV": {"r²SCAN+rVV10": 0.19}, "deepest_minimum_over_an_adatom_on_the_perfect_sheet_eV": {"r²SCAN+rVV10": -3.63, "HSE06+rVV10": -3.77, "rev-vdW-DF2": -3.39, "RPBE": -3.07}, "top_over_an_adatom_on_the_perfect_sheet_eV": {"r²SCAN+rVV10": -3.18, "HSE06+rVV10": -3.36, "rev-vdW-DF2": -3.02, "RPBE": -2.54}}, "agreement": {"barrier_from_above": "The 4 functionals span 0.16 eV (36% of r²SCAN+rVV10's value), and agree on the sign.", "binding_energy": "The 4 functionals span 0.95 eV (19% of r²SCAN+rVV10's value), and agree on the sign.", "top_over_the_free_atom": "The 4 functionals span 1.12 eV (24% of r²SCAN+rVV10's value), and agree on the sign."}, "rates": {"about": "log₁₀ of the passages a second of an atom at the upper landing, by Arrhenius's law with an assumed, and not calculated, attempt frequency of 10¹³ per second. It leaves out getting away on the far side, and the atom's leaving by easier ways.", "at_100_C": {"r²SCAN+rVV10": 6.9, "HSE06+rVV10": 7.5, "rev-vdW-DF2": 8.0, "RPBE": 5.8, "spread_in_decades": 2.2}, "at_400_C": {"r²SCAN+rVV10": 9.6, "HSE06+rVV10": 9.9, "rev-vdW-DF2": 10.2, "RPBE": 9.0, "spread_in_decades": 1.2}}, "landing_from_above": {"height_A": 0.81, "nearest_neighbours_A": {"N": [2.04, 2.04], "O": [2.05, 2.05]}, "guest_hirshfeld_moment_muB": 1.77, "guest_bader_charge_e": 1.44, "largest_move_of_a_sheet_atom_A": 0.35, "cell_moment_muB": {"r²SCAN+rVV10": 2.0, "HSE06+rVV10": 2.0, "rev-vdW-DF2": 2.0, "RPBE": 2.0}, "work_function_of_the_upper_face_eV": 3.69}, "top_of_the_path": {"height_A": 0.0, "nearest_neighbours_A": {"N": [1.97, 1.97], "O": [1.98, 1.98]}, "guest_hirshfeld_moment_muB": 1.64, "guest_bader_charge_e": 1.5, "largest_move_of_a_sheet_atom_A": 0.28, "cell_moment_muB": {"r²SCAN+rVV10": 2.0, "HSE06+rVV10": 2.0, "rev-vdW-DF2": 2.0, "RPBE": 2.0}, "about_the_moments": "On the finer k-mesh r²SCAN+rVV10 gives the cell 1.71 μB, so these moments, and the splitting of any levels, come partly from the coarser one.", "work_function_of_the_upper_face_eV": 3.61, "energy_of_bending_the_sheet_alone_eV": 0.86}, "path": {"about": "From above to below, in r²SCAN+rVV10, without the finer mesh. Energies count from the landing from above, and the images' include the smearing's entropy.", "steps": [{"minimum_eV": 0.0, "height_A": 0.81, "nearest_neighbours_A": {"N": [2.04, 2.04], "O": [2.05, 2.05]}}, {"hop": "climbed", "top_eV": 0.51, "images_height_A": [0.81, 0.75, 0.0, -0.75, -0.81], "images_eV": [0.0, 0.06, 0.51, 0.07, 0.0], "images_cell_moment_muB": [2.0, 2.0, 2.0, 2.0, 2.0]}, {"minimum_eV": 0.0, "height_A": -0.81, "nearest_neighbours_A": {"N": [2.04, 2.04], "O": [2.05, 2.05]}}], "crosses_this_far_from_the_axis_A": 0.0}, "structures": {"about": "Cartesian positions in Å, from r²SCAN+rVV10, of the guest and of 24 of the sheet's atoms about its way.", "cell": [[14.728, 0.0, 0.0], [-7.364, 12.755, 0.0], [0.0, 0.0, 14.0]], "empty": ["C -1.78 2.49 0.00", "O -0.57 1.84 0.00", "C -1.82 3.90 0.00", "C 1.82 -3.90 0.00", "O 0.57 -1.84 0.00", "C 1.78 -2.49 0.00", "N 1.84 0.41 0.00", "C 2.99 -0.27 0.00", "C 0.62 2.51 0.00", "C 1.84 1.75 0.00", "C 0.63 3.90 0.00", "C 2.97 -1.73 0.00", "C 4.28 0.38 0.00", "C 3.06 2.50 0.00", "C 4.29 1.79 0.00", "C -4.28 -0.38 0.00", "C -4.29 -1.79 0.00", "C -3.06 -2.50 0.00", "C -2.99 0.27 0.00", "N -1.84 -0.41 0.00", "C -2.97 1.73 0.00", "C -0.63 -3.90 0.00", "C -1.84 -1.75 0.00", "C -0.62 -2.51 0.00"], "landing_from_above": ["Ti 0.00 0.00 0.96", "C -1.81 2.51 0.14", "O -0.55 1.87 0.32", "C -1.82 3.90 0.06", "C 1.82 -3.90 0.07", "O 0.55 -1.87 0.34", "C 1.81 -2.51 0.15", "N 1.85 0.45 0.23", "C 3.02 -0.28 0.12", "C 0.67 2.56 0.07", "C 1.86 1.81 0.06", "C 0.63 3.94 -0.02", "C 2.98 -1.73 0.12", "C 4.27 0.37 0.01", "C 3.08 2.52 -0.05", "C 4.30 1.79 -0.04", "C -4.27 -0.37 0.02", "C -4.30 -1.79 -0.03", "C -3.08 -2.52 -0.04", "C -3.02 0.29 0.12", "N -1.85 -0.45 0.24", "C -2.98 1.73 0.12", "C -0.63 -3.94 0.00", "C -1.86 -1.81 0.08", "C -0.67 -2.56 0.09"], "top_of_the_path": ["Ti 0.00 0.00 0.00", "C -1.82 2.52 -0.12", "O -0.56 1.88 -0.28", "C -1.82 3.91 -0.12", "C 1.82 -3.91 0.12", "O 0.56 -1.88 0.28", "C 1.82 -2.52 0.12", "N 1.90 0.44 -0.23", "C 3.05 -0.29 -0.12", "C 0.69 2.57 -0.25", "C 1.88 1.82 -0.23", "C 0.64 3.95 -0.19", "C 2.99 -1.73 0.00", "C 4.29 0.37 -0.10", "C 3.10 2.53 -0.16", "C 4.31 1.80 -0.12", "C -4.29 -0.37 0.10", "C -4.31 -1.80 0.12", "C -3.10 -2.53 0.16", "C -3.05 0.29 0.12", "N -1.90 -0.44 0.23", "C -2.99 1.73 0.00", "C -0.64 -3.95 0.19", "C -1.88 -1.82 0.23", "C -0.69 -2.57 0.25"]}, "run_times": ["relaxation with r²SCAN+rVV10 in our DFT code (2 atoms): 4 s on 8 vCPUs (AMD EPYC).", "starting structures, relaxed by the learned potential PET-MAD-S 1.6 (70 atoms): 54 s on 4 vCPUs (AMD EPYC).", "r²SCAN+rVV10 relaxations in our DFT code, with searches for lower electronic states, 8 runs (70 to 71 atoms): 152 to 358 s each on 16 vCPUs (AMD EPYC).", "a search for resting places and paths, by the learned potential PET-MAD-S 1.6 (71 atoms): 177 s on 8 vCPUs (AMD EPYC).", "r²SCAN+rVV10 climbing elastic band in our DFT code, with a search for lower electronic states at its top (71 atoms): 1,029 s on 16 vCPUs (AMD EPYC).", "single points in our DFT code, with searches for lower electronic states, by r²SCAN+rVV10, rev-vdW-DF2, RPBE, 4 runs (1 to 71 atoms): 356 to 856 s each on 16 vCPUs (AMD EPYC).", "HSE06+rVV10 single point in our DFT code, started from r²SCAN+rVV10's, with searches for lower electronic states, 4 runs (1 to 71 atoms): 27 to 43 s each on one H200.", "single points in our DFT code, with searches for lower electronic states, by r²SCAN+rVV10 (70 atoms): 194 s on 16 vCPUs (AMD EPYC).", "r²SCAN+rVV10 single points of the free atom in our DFT code, from 2 starts of its spin, with searches for lower electronic states (1 atoms): 177 s on 8 vCPUs (Intel Xeon).", "rev-vdW-DF2 single points of the free atom in our DFT code, from 2 starts of its spin, with searches for lower electronic states (1 atoms): 237 s on 8 vCPUs (Intel Xeon).", "RPBE single points of the free atom in our DFT code, from 2 starts of its spin, with searches for lower electronic states (1 atoms): 212 s on 8 vCPUs (Intel Xeon).", "HSE06+rVV10 single points of the free atom in our DFT code, from 2 starts of its spin, with searches for lower electronic states (1 atoms): 242 s on 8 vCPUs (AMD EPYC).", "r²SCAN+rVV10 relaxation of the solid metal in our DFT code (2 atoms): 27 s on 8 vCPUs (AMD EPYC)."]}